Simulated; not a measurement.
{"formula": "GdFe3(BO3)4", "space_group": "R32", "property": "the band gap in LAK, TASK, mTASK or HLE17, semilocal stand-ins for a hybrid", "method": {"name": "a meta-GGA made for gaps, starting from the crystal as relaxed in r²SCAN+U (U = 2.5 eV on Fe)", "program": "VASP 6.6.1", "settings": {"functional": "LAK"}, "run_in": "LAK", "in_general": "Each meta-GGA is self-consistent on the ground state's structure and magnetic order, without spin–orbit coupling. Against measured gaps, our mean signed errors for s–p semiconductors and for insulators over 4.5 eV were: TASK +0.1 and −0.5 eV, mTASK +0.4 and +0.5, LAK −0.2 and −2.4, HLE17 −0.3 and −1.7, and r²SCAN −0.6 and −2.5. All were low for oxides with empty d shells, and TASK averaged −0.7 in oxides and fluorides. VASP gives the levels, and our own scripts find the band edges. Any check in GPAW calls Libxc through a wrapper of our own for LAK and HLE17, and makes some of its PAW files afresh.", "caveats": ["In an insulator, potentials of this kind put the f levels of Gd too near the Fermi level. So a real gap that involves them usually comes out too small, and is often missing where the shell holds electrons."]}, "notes": ["In an insulator, potentials of this kind put the f levels of Gd too near the Fermi level. So a real gap that involves them usually comes out too small, and is often missing where the shell holds electrons."], "structure": {"cell": {"a": 9.578, "c": 7.6}, "sites": [["Gd", "3a", 0, 0, 0], ["Fe", "9d", 0.5488, 0, 0], ["B", "3b", 0, 0, 0.5], ["B", "9e", 0.4489, 0, 0.5], ["O", "9e", 0.5923, 0, 0.5], ["O", "9e", 0.8562, 0, 0.5], ["O", "18f", 0.0237, 0.2112, 0.1826]], "relaxed_in": "r²SCAN+U (U = 2.5 eV on Fe)", "starting_structure": "a measured one from the Crystallography Open Database"}, "values": {"band_gap_in_LAK_in_eV": 2.28, "excess_of_the_least_direct_gap_over_the_band_gap_in_LAK_in_eV": 0.02}, "notes_on_the_results": {"notes": ["Band gap in LAK, by VASP, on the structure and in the magnetic order that r²SCAN+U gave: 2.28 eV, indirect. The least direct gap is 2.31 eV. That is in the zone of the magnetic cell, which is twice as large as the crystal's primitive cell and folds its bands.", "Band gap in r²SCAN+U itself, by our DFT code in the ground state: 2.67 eV, indirect.", "Moments within atomic spheres in LAK: Gd 6.94 μB (r²SCAN+U has 6.90), Fe 4.01 μB (r²SCAN+U has 4.04)."]}, "run_times": {"this_calculation": ["VASP, LAK ground state and band-edge search, including its r²SCAN start (40 atoms, 3×3×3 k-mesh, spin-polarised): 2.9 h on 16 vCPUs (AMD EPYC)."]}}